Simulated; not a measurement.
{"conductor": "CoSi2 (fluorite)", "fault": "antiphase boundary on (0 0 1), with the vector 1/2[1 0 0]", "series": ["Planar faults in CoSi2 (fluorite)", "The antiphase boundary on (0 0 1), with the vector 1/2[1 0 0], in fluorite conductors"], "method_of_the_energies": "Plane-wave PAW DFT in our DFT code, at 0 K, without vibrations or spin–orbit coupling. The periodic cell has 39 atoms, and two faults about 17 Å apart, which an inversion makes alike. r²SCAN relaxed its atoms (to 0.015 eV/Å, on a coarser mesh, and without the program's test for saddles) and its third vector. The energies are single points on a mesh of 848 k-points in the whole zone, in 2 layers along the normal, with a Gaussian smearing of 0.15 eV extrapolated to none, and with the search for lower electronic states on. Those in PBEsol and RPBE are on r²SCAN's structures, scaled evenly to each method's own bulk volume. The plane waves fade out smoothly around 510 eV in r²SCAN, 450 eV in PBEsol and 450 eV in RPBE. The fault's energy is the excess over the perfect crystal, on the same k-points in the plane, so that much of their error cancels.", "method_of_the_resistance": "Landauer transmission at zero bias between two semi-infinite perfect crystals, from plane-wave PAW DFT in our DFT code, in r²SCAN, PBEsol and LAK (the meta-GGA of Lebeda, Aschebrock and Kümmel), all on one structure. The junction's potential comes from a slab of 54 atoms, with about 15 Å or more of each crystal, k-points that span 38 Å or more, a Gaussian smearing of 0.1 eV and no search for lower electronic states. The program then solved that slab again with Fermi–Dirac occupations at 300 K, on k-points that it chose for an error of 2% in the resistance (900 inequivalent ones in r²SCAN, where the table of runs counts the first run's). Each crystal's potential comes from a bulk run of its own. The plane waves fade out smoothly around 510 eV in r²SCAN, 390 eV in PBEsol and 570 eV in LAK. The conductance per area, G, is averaged over the electrons' energies at 300 K, with the atoms at rest, and is summed over 940 inequivalent k-points in r²SCAN, which the program refined. With G₁ and G₂ the perfect crystals' ballistic conductances, the specific resistance is 1/G − (1/G₁ + 1/G₂)/2, a formula that takes the arriving electrons' directions to be randomised. 1 fΩ m² is 10⁻¹⁵ Ω m². The junction is one fault of the periodic cell, cut midway to the next on each side, and not relaxed again.", "structure_found_by": "The crystal above a plane was moved by the vector. r²SCAN relaxed that from a shaken start, in its smallest repeat. So it's the sharp fault, with no search for a wider or rebuilt one.", "tests": "For four faults in Cu, Ru and NiAl, a cell about 1.5 times as long, on finer meshes, changed the energy by under 1% and the resistance by under 3%. On 15 ordered grain boundaries in 11 conductors, 25 Å of each crystal in the slab changed the resistance by at most 0.5%. As a second code, SIESTA with TBtrans repeated 21 of our smaller general boundaries and faults in PBEsol, on the same structures and by the same formula. Of those, 9 had guests, and all were drawn at random. Our DFT code's whole resistance differed from SIESTA's by a median 0.9%, and by at most 19%.", "lab_check": "We found no usable measurement of the resistance of a boundary or fault in such a compound. On elemental metals' clean boundaries this method missed its lab check, as in earlier studies, since real polycrystals resisted up to several times as much. These energies haven't been compared with measurements.", "geometry": {"r²SCAN_lattice_constants_A": [5.316, 5.316, 5.316], "further_slide_as_it_relaxed_A": 0.0}, "energy_J_m2": {"r²SCAN": 0.661, "PBEsol": 0.594, "RPBE": 0.609}, "resistance": {"r²SCAN": {"specific_resistance_fOhm_m2": 1.25, "conductance_per_fOhm_m2": 0.3973, "perfect_crystal's_ballistic_conductance_per_fOhm_m2": 0.79, "percent_of_channels_reflected": 49.7, "program's_estimate_of_the_k_sum's_error_in_the_conductance_percent": 1.5}, "PBEsol": {"specific_resistance_fOhm_m2": 1.18, "conductance_per_fOhm_m2": 0.4117, "perfect_crystal's_ballistic_conductance_per_fOhm_m2": 0.802, "percent_of_channels_reflected": 48.7, "program's_estimate_of_the_k_sum's_error_in_the_conductance_percent": 1.4}, "LAK": {"specific_resistance_fOhm_m2": 1.33, "conductance_per_fOhm_m2": 0.3828, "perfect_crystal's_ballistic_conductance_per_fOhm_m2": 0.78, "percent_of_channels_reflected": 50.9, "program's_estimate_of_the_k_sum's_error_in_the_conductance_percent": 1.3}}, "its_range_across_methods_as_percent_of_their_mean": 11.8, "resistivity_that_one_such_fault_across_a_line_every_10_nm_would_add_uOhm_cm": {"r²SCAN": 12.5, "PBEsol": 11.8, "LAK": 13.3}, "copper_by_the_same_methods": {"of": "the mean of six asymmetric high-angle grain boundaries", "specific_resistance_fOhm_m2": {"r²SCAN": 0.185, "PBEsol": 0.184, "LAK": 0.19}, "this_one's_over_that": {"r²SCAN": 6.8, "PBEsol": 6.4, "LAK": 7.0}}, "the_fault": {"about": "In r²SCAN, against the perfect crystal with as many atoms. An atom is disturbed if its dozen or so nearest neighbours lie, as a root mean square, over 0.23 Å from their places on either side, where one of the wrong element counts as missing.", "repeat's_area_A2": 14.1, "excess_volume_A3_per_A2": 0.02, "disturbed_atoms_per_nm2": 28.3, "thickness_of_their_layer_A": 2.6, "change_in_pairs_within_2.48_A_per_nm2": {"Si–Si": 0.0, "Si–Co": 0.0, "Co–Co": 0.0}, "shortest_distances_A": {"Si–Si": {"here": 2.64, "in_the_bulk": 2.66}, "Si–Co": {"here": 2.28, "in_the_bulk": 2.3}, "Co–Co": {"here": 2.58, "in_the_bulk": 3.76}}, "roomiest_hole's_distance_to_its_atoms_A": {"here": 2.31, "in_the_bulk": 2.3}}, "structure": {"repeat_in_the_plane_A": [[3.7587, 0.0, 0.0], [0.0, 3.7587, 0.0]], "lower_crystal": {"fills_the_heights_below_A": -0.664, "vectors_A": [[-3.7587, 0.0, 0.0], [0.0, -3.7587, 0.0], [1.8794, 1.8794, 2.6578]], "atoms_A": [["Co", 0.0, 0.0, 0.0], ["Si", 0.0, 1.879, 1.329], ["Si", 0.0, 5.638, 3.987]]}, "atoms_between_A": [["Co", 0.0, 0.0, 0.0], ["Si", 1.879, -0.001, 1.327], ["Si", 0.0, 1.879, 1.327], ["Co", 1.879, 1.878, 2.663], ["Si", 1.879, -0.001, 3.993], ["Si", 0.0, 1.877, 3.993], ["Co", 0.0, -0.002, 5.336], ["Si", 1.879, -0.002, 6.63], ["Si", 0.0, 1.878, 6.631], ["Co", 1.88, 1.877, 8.02], ["Si", 1.879, -0.002, 9.311], ["Si", 0.0, 1.877, 9.311], ["Co", 1.878, 1.877, 10.601], ["Si", -0.001, 1.876, 11.991], ["Si", 1.879, -0.002, 11.991], ["Co", -0.001, -0.004, 13.286], ["Si", 1.878, -0.005, 14.631], ["Si", -0.001, 1.876, 14.63], ["Co", 1.879, 1.875, 15.959], ["Si", -0.001, 1.873, 17.292], ["Si", 1.879, 3.754, 17.292]], "upper_crystal": {"fills_the_heights_above_A": 17.956, "vectors_A": [[-3.7587, 0.0, 0.0], [0.0, -3.7587, 0.0], [1.8794, 1.8794, 2.6578]], "atoms_A": [["Co", 3.758, -3.764, 13.305], ["Si", 3.758, -1.885, 14.634], ["Si", 3.758, 1.874, 17.292]]}}, "run_times": ["r²SCAN relaxation of the bulk, in our DFT code (3 atoms): 9 s on 16 vCPUs (AMD EPYC).", "r²SCAN relaxation of the faulted cell, in our DFT code (39 atoms): 9 s on one H200.", "r²SCAN single points of the grains' perfect crystals, in our DFT code, 2 runs (3 atoms): 9 to 15 s each on one H200.", "r²SCAN single point of the bicrystal, in our DFT code (39 atoms): 28 s on one H200.", "PBEsol relaxation of the bulk, in our DFT code (3 atoms): 7 s on 16 vCPUs (AMD EPYC).", "PBEsol single point of the bicrystal, in our DFT code (39 atoms): 22 s on one H200.", "PBEsol single points of the grains' perfect crystals, in our DFT code (3 atoms): 14 s on one H200.", "RPBE relaxation of the bulk, in our DFT code (3 atoms): 10 s on 16 vCPUs (AMD EPYC).", "RPBE single point of the bicrystal, in our DFT code (39 atoms): 21 s on one H200.", "RPBE single points of the grains' perfect crystals, in our DFT code (3 atoms): 12 s on one H200.", "r²SCAN transmission in our DFT code (54 atoms): 117 s on one H200.", "PBEsol transmission in our DFT code (54 atoms): 93 s on one H200.", "LAK transmission in our DFT code (54 atoms): 136 s on one H200."]}